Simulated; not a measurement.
{"formula": "ZnFeGeO4", "space_group": "P4_122", "property": "Bader charges", "method": {"name": "r²SCAN+U (U = 2.5 eV on Fe), with Bader's analysis of the density", "program": "our DFT code", "known_error": "In our tests on over 100 crystals, our DFT code's and VASP's mean charges of an element differed by 0.01 e in the median, and by about 0.3 e at most, in perchlorates, where our DFT code's match a calculation with all the electrons."}, "notes": ["A Bader charge is not an oxidation state: in a salt it's usually smaller, and in an alloy it also counts how the atoms share the space.", "Our own script averages the atoms' charges, and gives any maximum of the density on a bond between two like atoms of a non-metal or metalloid to those atoms.", "The remaining notes are on the crystal's structure and ground state.", "In our tests on oxides, the gap in r²SCAN with a U missed measured ones by 0.5 eV on average, and was about as often too wide as too narrow.", "r²SCAN+U can choose the wrong magnetic order, or give one to a crystal that really has none."], "structure": {"cell": {"a": 6.015, "c": 8.236}, "sites": [["Zn", "4a", 0, 0.2494, 0], ["Fe", "4c", 0.2408, 0.2408, 0.375], ["Ge", "4b", 0.5, 0.2548, 0], ["O", "8d", 0.0408, 0.2731, 0.7471], ["O", "8d", 0.2725, 0.4812, 0.9813]], "relaxed_in": "r²SCAN+U (U = 2.5 eV on Fe)", "starting_structure": "a calculated one from the Open Quantum Materials Database"}, "values": {"mean_charges_e": {"Zn": 1.36, "Fe": 1.44, "Ge": 2.51, "O": -1.33}, "mean_basin_volumes_Å3": {"Zn": 8.7, "Fe": 11.6, "Ge": 6.1, "O": 12.0}}, "ground_state": {"method": "r²SCAN+U", "program": "our DFT code", "energy_above_hull_meV_per_atom": 28, "magnetic_order": "antiferromagnetic"}, "run_times": {"this_property": ["Our DFT code, r²SCAN+U single point with Bader charges (28 atoms, 180 k-points, spin-polarised): 61 s on 16 vCPUs (AMD EPYC)."]}}